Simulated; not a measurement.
{"formula": "LiFeSe4O10", "space_group": "Pnc2", "property": "electronic permittivity and Born charges", "method": {"name": "HSE06 perturbation theory, with the ions held, on the structure from r²SCAN+U (U = 2.5 eV on Fe), in its magnetic order", "program": "dft", "known_error": "In our tests of HSE06 on 15 magnetic insulators, beside four in which it gave no value or didn't finish, the electronic permittivity was typically 6% from the measured one, and no crystal's mean error was much over 10%, except in two compounds of Eu, whose values were 20 and 51% too high."}, "notes": ["The indices and the reflectance, at normal incidence, hold well below the gap and above the vibrations, and the polarisability is by Clausius and Mossotti's relation. A single permittivity is a mean over directions, and the single index and the reflectance follow from the mean electronic permittivity. The principal indices are listed lowest first, and the birefringence is their spread.", "Tensors have x along a and y in the plane of a and b, and a Born tensor is that of the atom at its site's listed position, with a row for each direction of the field. An element's sites are numbered in the structure's order.", "The structure's stability wasn't tested in HSE06.", "The remaining notes are on the crystal's structure and ground state.", "In our tests on oxides, the gap in r²SCAN with a U missed measured ones by 0.5 eV on average, and was about as often too wide as too narrow.", "r²SCAN+U can choose the wrong magnetic order, or give one to a crystal that really has none."], "values": {"electronic_permittivity": 3.9, "refractive_index": 1.97, "principal_refractive_indices": [1.943, 1.976, 2.002], "birefringence": 0.059, "reflectance_below_the_gap": 0.107, "electronic_polarisability_Å3_per_formula_unit": 24.7, "electronic_permittivity_tensor": [[3.78, 0, 0], [0, 4.01, 0], [0, 0, 3.9]], "born_charges_e": [{"site": "Li", "mean": 1.28, "tensor": [[1.25, -0.07, 0], [-0.05, 1.19, 0], [0, 0, 1.38]]}, {"site": "Fe", "mean": 4.38, "tensor": [[3.73, -0.65, 0], [-0.3, 4.5, 0], [0, 0, 4.92]]}, {"site": "Se1", "mean": 3.14, "tensor": [[2.98, 1.52, -0.36], [1.21, 3.51, 0.45], [0.07, 0.11, 2.93]]}, {"site": "Se2", "mean": 3.59, "tensor": [[3.47, -0.81, 0.26], [-1.35, 3.6, -0.21], [0.18, 0.29, 3.7]]}, {"site": "O1", "mean": -2.12, "tensor": [[-2.86, -1.03, 0], [-2.39, -2.06, 0], [0, 0, -1.44]]}, {"site": "O2", "mean": -2.07, "tensor": [[-2.77, -1.01, 0], [-2.38, -2.09, 0], [0, 0, -1.35]]}, {"site": "O3", "mean": -1.67, "tensor": [[-1.84, 0.34, 0.71], [0.37, -1.33, -0.38], [0.99, -0.55, -1.85]]}, {"site": "O4", "mean": -1.89, "tensor": [[-1.63, 1.36, 0.49], [0.64, -2.55, -0.78], [-0.02, -0.9, -1.48]]}, {"site": "O5", "mean": -2.03, "tensor": [[-1.16, -0.1, -0.18], [0.59, -2.67, 1.21], [-0.83, 1.65, -2.25]]}, {"site": "O6", "mean": -1.87, "tensor": [[-1.49, -0.19, 0.56], [0.04, -1.33, -0.31], [1.21, 0.05, -2.8]]}]}, "structure": {"cell": {"a": 5.992, "b": 6.807, "c": 10.336}, "sites": [["Li", "2a", 0, 0, 0], ["Fe", "2b", 0.5, 0, 0.1233], ["Se", "4c", 0.2213, 0.1305, 0.7233], ["Se", "4c", 0.2767, 0.6354, 0.913], ["O", "2a", 0, 0, 0.633], ["O", "2b", 0.5, 0, 0.4944], ["O", "4c", 0.0875, 0.2017, 0.8546], ["O", "4c", 0.2213, 0.1638, 0.1287], ["O", "4c", 0.3134, 0.6506, 0.4923], ["O", "4c", 0.398, 0.6844, 0.7691]], "relaxed_in": "r²SCAN+U (U = 2.5 eV on Fe)", "starting_structure": "a calculated one from the Materials Project"}, "ground_state": {"method": "r²SCAN+U", "program": "dft", "energy_above_hull_meV_per_atom": 3, "magnetic_order": "antiferromagnetic"}, "run_times": {"this_property": ["HSE06 single point (64 atoms, 8 k-points, spin-polarised): 3.9 min on 16 vCPUs (Intel Xeon).", "HSE06 DFPT permittivity and Born charges with their ground state (64 atoms, 8 k-points, further k-points of its own for the field's response, spin-polarised): 42 min on 32 vCPUs (Intel Xeon).", "Together these used 23 vCPU-hours."]}}